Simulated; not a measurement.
{"formula": "Cs2AgBr2F2", "space_group": "Cmce", "property": "effective masses", "method": {"name": "r²SCAN+rVV10 without spin–orbit coupling or phonons, as the bare bands' conductivity masses, averaged over each edge's carriers at 300 K", "program": "The DFT code and BoltzTraP2 26.3.1"}, "notes": ["A carrier's mass is the harmonic mean over directions.", "The distance to the next band is the least at one k-point, among the states within 0.1 eV of the edge.", "The moments are held in their order, which a real crystal may have lost at 300 K. Another order, even of nearly the same energy, can halve or double a heavy mass.", "The remaining notes are on the crystal's structure and ground state.", "Without a U, the gap in r²SCAN+rVV10 of a compound with moments on an open d shell can be several times too narrow.", "r²SCAN+rVV10 can choose the wrong magnetic order, or give one to a crystal that really has none."], "caution": "Some of these results are doubtful; see the notes after them.", "values": {"electron_mass_mₑ": 7.0, "electron_masses_by_direction_mₑ": {"along c": 4.9, "along b": 4.9, "along a": 50}, "electron_density_of_states_mass_mₑ": 13, "effective_density_of_conduction_states_at_300_K_per_cm3": 1.2e+21, "distance_to_the_next_conduction_band_of_its_spin_eV": 0.0, "hole_mass_mₑ": 7.3, "hole_masses_by_direction_mₑ": {"along b": 5.2, "along c": 5.2, "along a": 35}, "hole_density_of_states_mass_mₑ": 7.1, "effective_density_of_valence_states_at_300_K_per_cm3": 4.7e+20, "distance_to_the_next_valence_band_of_its_spin_eV": 0.0}, "structure": {"cell": {"a": 16.226, "b": 6.972, "c": 6.972}, "sites": [["Cs", "8d", 0.3839, 0, 0], ["Ag", "4a", 0, 0, 0], ["Br", "8d", 0.1604, 0, 0], ["F", "8f", 0, 0.2142, 0.214]], "relaxed_in": "r²SCAN+rVV10", "starting_structure": "a calculated one, made by putting other elements into a structure from the Materials Project or the Crystallography Open Database and relaxing it with the learned potential PET-OMat"}, "ground_state": {"method": "r²SCAN+rVV10", "program": "dft", "energy_above_hull_meV_per_atom": 24, "magnetic_order": "antiferromagnetic", "kind_of_order_is_decided_in_this_method": false}, "notes_on_the_results": {"notes": ["Two bands of one spin meet at the conduction bottom, to within 5 meV.", "The gap of these bands, 0.75 eV, is well under HSE06's, 1.83, so their edges may be other states than the real ones, or have other shapes.", "The magnetic cell is twice as large as the crystal's primitive cell. That folds the bands, so the next band can be the same one, brought from another wavevector.", "The remaining notes are on the crystal's structure and ground state.", "The magnetic order is undecided, since the lowest states are too close to rank with confidence.", "The gap depends on the order: in r²SCAN+rVV10 and on the same k-points, another state, with a net moment of 1.0 μB per formula unit, has a gap that is 0.06 eV narrower."], "on_the_method": {"known_error": "We have no test on magnets or on bands as narrow as its electrons' and holes', whose masses depend strongly on the functional, and whose real carriers often hop as small polarons."}}, "run_times": {"this_property": ["r²SCAN+rVV10 single point with band energies, 6 runs (28 atoms, 60 k-points, spin-polarised): from 31 s (bands at 24 k-points) to 7.2 min (bands at 249 k-points) on 16 vCPUs, summing to 18 min.", "BoltzTraP2, band interpolation and Boltzmann transport (28 atoms, 8 bands, 372 irreducible k-points): 4 s on 4 vCPUs (AMD EPYC).", "Together these used 4.7 vCPU-hours."]}}